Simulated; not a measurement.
{"formula": "Sc5Pt4Ge6", "space_group": "Immm", "property": "plasma frequency and Fermi velocity", "method": {"name": "r²SCAN", "program": "The DFT code and BoltzTraP2 26.3.1", "known_error": "In our tests on 28 metals, its plasma frequencies missed the measured ones by 13% in the median and were mostly too high, most of all in the magnets Fe and FeSn, at 1.7 and 2.6 times the measured."}, "notes": ["BoltzTraP2 interpolated the bands from 2392 irreducible k-points. The sums over the Fermi surface are at 300 K, without spin–orbit coupling. The plasma frequency is Drude's, unscreened. All electrons are taken to have one mean free path λ, which isn't calculated. Correlations that make electrons heavier are left out."], "structure": {"cell": {"a": 4.063, "b": 9.683, "c": 13.355}, "sites": [["Sc", "2a", 0, 0, 0], ["Sc", "4h", 0, 0.1702, 0.5], ["Sc", "4i", 0, 0, 0.2714], ["Pt", "8l", 0, 0.2667, 0.1669], ["Ge", "4j", 0.5, 0, 0.4087], ["Ge", "8l", 0, 0.3737, 0.3566]], "relaxed_in": "r²SCAN", "starting_structure": "a calculated one, made by putting other elements into a structure from the Materials Project or the Crystallography Open Database and relaxing it with the learned potential PET-OMat"}, "values": {"plasma_frequency_eV": 2.19, "rms_fermi_velocity_1e5_m_per_s": 3.46, "resistivity_times_mean_free_path_1e-16_ohm_m2": 40.0, "lowest_plasma_frequency_eV": 1.6, "highest_plasma_frequency_eV": 2.82, "resistivity_times_mean_free_path_along_best_axis_1e-16_ohm_m2": 28.2, "resistivity_times_mean_free_path_along_worst_axis_1e-16_ohm_m2": 59.6}, "ground_state": {"method": "r²SCAN", "program": "dft", "energy_above_hull_meV_per_atom": 36, "magnetic_order": "none"}, "notes_on_the_results": {"notes": ["The plasma frequency is 2.82 eV along a, 1.96 along b and 1.60 along c, with a root mean square of 2.19. On their own k-mesh, these sums have 0.27 states per eV and atom at the Fermi level.", "The resistivity times λ is 28.2 × 10⁻¹⁶ Ω m² along a, 43.9 along b and 59.6 along c, with a harmonic mean of 40.0."]}, "run_times": {"this_property": ["r²SCAN single point with band energies, 10 runs (15 atoms, 160 k-points): from 10 s (bands at 54 k-points) to 2.0 min (bands at 1,196 k-points) on 16 vCPUs, summing to 7.0 min.", "BoltzTraP2, band interpolation and Boltzmann transport, 5 runs (15 atoms, 6 bands): from 3 s (54 irreducible k-points) to 30 s (2,392 irreducible k-points) on 4 vCPUs (AMD EPYC), summing to 44 s.", "Together these used 1.9 vCPU-hours."]}}